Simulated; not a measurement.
{"series": "Selective deposition: WCl₅ [tungsten pentachloride], with no inhibitor, on two surfaces. The first is each member in turn, and the second is amorphous SiO₂ with 4.1 OH per nm²", "what_changes": "the first surface", "about": "These values are gathered from the members' own records, and the series may have further members that aren't given here. A pair of members is compared in the methods that have both. The methods disagree on it if two put it in opposite orders, each by more than any stated margin, and it's otherwise too close to tell if one is within that margin. Signs are counted likewise. A percentage is null where the mean size is within the margin. Agreement between methods doesn't show that they're right.", "quantities": [{"quantity": "log₁₀ of the precursor's uptake on the first surface over that on the second, at 250 °C", "methods_and_checks": ["Plane-wave PAW DFT, on periodic slabs. Learned potentials quenched any glass and proposed the poses and paths, and r²SCAN+rVV10 refined the lowest, so it gives the structures, bond lengths and charges. The other functionals' energies are single points on those structures, with hybrids only where the slab has a gap. A lower pose or path may exist, and only a few sorts of first reaction were searched. Rates are by transition-state theory, with the precursor at 10 Pa, and some vibrations only estimated. They can't exceed the collisions, so methods that reach that limit agree whatever their barriers. The precursor's uptake is how often an empty site gains it for at least a second. Where the bound molecule stays that long, every collision is assumed to count, less any that a calculated saddle before that state turns back. Otherwise it's the collisions times the chance of its likeliest reaction that leaves its central atom there. It has a range where a product can fall back or carry that atom off, or where the whole molecule, if it ignored its neighbours, would fill most sites but leaves within a second, as the further step that uses that state up takes a second or no time. Where r²SCAN+rVV10 has a by-product leave within that second, its calculated exit is the further step, and gives no range. A method that gives a member such a range has no value for it, so the tallies leave it out, and can overstate the agreement. An H that splits off on a metal is assumed not to return. rev-vdW-DF2 and optB88-vdW are close kin, so their agreement shows little. A star marks what is bound to the surface, and ·H a molecule or ligand that has taken up a hydrogen. This method's transition states missed our check against measurements: r²SCAN+rVV10 put 18 of 19, mostly of small molecules on silicon and metals, lower against the gas than experiments do, and was off by 0.38 eV on average (76% of their mean size, or 3.7 decades in a rate at 250 °C), and rev-vdW-DF2 by 0.30 eV (59%). A second check judged r²SCAN+rVV10's mean errors by pass marks that we fixed beforehand. Its measurements are mostly of small molecules, and its desorptions mostly of weakly bound ones, near 200 K. The 55 free-energy barriers to desorption from metals were 22% off, mostly too high, which passes, but is no better than guessing one value for all (rev-vdW-DF2 was 30% off, mostly too low, and misses). Without Au and Ag r²SCAN+rVV10's error is 32%, which would miss. The 31 on bare oxides and graphite were 18% off, which passes (rev-vdW-DF2 was 29% off, and misses). The 20 prefactors of desorption were 1.5 decades off, mostly too high, which only just passes, but is no better than guessing one value for all. The 16 free-energy barriers to a first reaction on metals were 26% off, mostly too low, which misses (rev-vdW-DF2 was 26% off, mostly too low, and misses). The 14 free-energy barriers to a layer's decomposition on metals were 51% off, mostly too high, which misses, and is no better than guessing one value for all (rev-vdW-DF2 was 50% off, and misses). The worst was four times too high, in a perfect layer that left its fragments no free site, and 3 more layers gave no value. The 10 chances that a precursor reacts at a collision were 4.2 decades off, too high in 8, which misses, and is no better than guessing one value for all (rev-vdW-DF2 was 4.0 decades off, too high in 8, and misses). About half of those references are our estimates from the dose that saturates a face, whereas the calculation is for its best site. The 12 chances that H₂ or CH₄ reacts at a collision with a metal were 1.6 decades off, too high in 12, which passes (rev-vdW-DF2 was 1.0 decades off, too high in 10, and passes). The 43 full layers' densities were 27% off, which misses. On metals the outcome was right for 42 of 43 molecules that react on heating, and 18 of 27 that leave whole, which misses. Another 5 of its slowest cases hadn't ended. No rate was checked for a precursor of Mo, Ru or Hf, on a native oxide, or for any precursor on a layer. Such calculations failed our test of whether they predict a measured selectivity. A kinetic rule, which we fixed beforehand, turned their energies into a call of growth on one surface, on the other, or with no selectivity. It was right for 22 of 50 published cases (44%), where always saying “no selectivity” is right for 25. Of the 25 selective cases it got 6 and had 3 backwards, and it called 9 of the other 25 selective. Where all the functionals agreed it was right for 19 of 38. On 24 further cases it got 11, as does that same guess. This tests the slabs, the energies and that rule together, and says nothing of any one energy's accuracy. The simpler comparisons of rates that are given here weren't tested themselves, and neither they nor the methods' agreement should be read as a forecast of whether or where a film grows. Each surface is one small, ideal patch, which is taken to stay as it is. A rate is that of the most reactive site that was found, however scarce, so a face with few such sites can seem as reactive as one with many. Steps, grain boundaries, dirt, later reactions, the precursor's decomposition in the gas and the growth of nuclei are left out, so a ratio of first steps' rates isn't a film's selectivity."], "members": [{"member": "Cu₂O(100) with 5.6 bridging OH per nm² (a model of copper's native oxide)", "note": "By r²SCAN+rVV10, on oxidised Cu the precursor binds by 2.3 eV and stays, and is assumed to be taken up at every collision, which is an upper limit, as any barrier on its way in is left out. On oxidised Cu the face has to rearrange to reach its bound state. On SiO₂ the precursor is taken up by reacting (O–H* + WCl₅ → O–WCl₄* + HCl), at about 10^4 s⁻¹. Its calculated uptake is within tenfold on the two by r²SCAN+rVV10, optB88-vdW and HSE06-D3(BJ), but at least tenfold faster on oxidised Cu by rev-vdW-DF2. It's over 1 s⁻¹ on both by all 4 methods. Its binding on oxidised Cu has these doubts. The face has rearranged under the bound molecule, in that 1 of its Cu–O bonds parted. The binding includes that, and no barrier to it was searched for. In r²SCAN+rVV10 both the bound molecule and the face have gained spin, so an electron has probably moved between them, and the binding includes that. Its reaction on SiO₂ has these doubts. Another proposed path, which might be lower, came to nothing in DFT. Its saddle is very loose, or another motion's.", "r²SCAN+rVV10": 0.1, "rev-vdW-DF2": 1.3, "optB88-vdW": 0.1, "HSE06-D3(BJ)": 0.1}, {"member": "TiN(111), with a full layer of O in the places of the next N, and H on one O in three", "note": "By r²SCAN+rVV10, on oxidised TiN the precursor is taken up by reacting (O–H* + WCl₅ → O–WCl₄* + HCl), at very roughly 10^4 s⁻¹. On oxidised TiN the top is approximate, so the rate is rough. On SiO₂ the precursor is taken up by reacting (O–H* + WCl₅ → O–WCl₄* + HCl), at about 10^4 s⁻¹. Its calculated uptake is within tenfold on the two by r²SCAN+rVV10 and optB88-vdW, but at least tenfold faster on SiO₂ by rev-vdW-DF2. It's over 1 s⁻¹ on both by all 3 methods. Its binding on oxidised TiN has these doubts. One of the face's protons moved to, or well towards, another atom under the bound molecule. The binding includes that, and no barrier to it was searched for. The bound molecule is an ion, with a Bader charge of -0.6 e and no bond to the face. Its periodic images repel it, so a lone one would bind more strongly. Its reaction on oxidised TiN has these doubts. Its top is the highest structure on the lowest way through all that DFT's search calculated, and may be no true saddle. Its reaction on SiO₂ has these doubts. Another proposed path, which might be lower, came to nothing in DFT. Its saddle is very loose, or another motion's. Our oxidised TiN ends in a closed, ordered layer, in which each O is bonded to three Ti, with no terminal OH or open Ti. In r²SCAN+rVV10 at 250 °C, eight inhibitors reacted 3 to 26 decades more slowly on it than on our amorphous TiO₂, so a real, disordered oxide on TiN may be far more reactive.", "r²SCAN+rVV10": 0.1, "rev-vdW-DF2": -1.0, "optB88-vdW": -0.1}, {"member": "bare Co(0001)", "note": "By r²SCAN+rVV10, on Co(0001) the precursor binds by 4.2 eV and stays, and is assumed to be taken up at every collision, which is an upper limit, as any barrier on its way in is left out. On SiO₂ the precursor is taken up by reacting (O–H* + WCl₅ → O–WCl₄* + HCl), at about 10^4 s⁻¹. Its calculated uptake is within tenfold on the two by r²SCAN+rVV10 and optB88-vdW, but at least tenfold faster on Co(0001) by rev-vdW-DF2. It's over 1 s⁻¹ on both by all 3 methods. Its binding on Co(0001) has these doubts. The program warned of the electronic state or energy of the bound molecule (changed order). Its reaction on SiO₂ has these doubts. Another proposed path, which might be lower, came to nothing in DFT. Its saddle is very loose, or another motion's.", "r²SCAN+rVV10": 0.1, "rev-vdW-DF2": 1.3, "optB88-vdW": 0.1}, {"member": "bare Cu(111)", "note": "By r²SCAN+rVV10, on Cu(111) the precursor binds by 2.8 eV and stays, and is assumed to be taken up at every collision, which is an upper limit, as any barrier on its way in is left out. On SiO₂ the precursor is taken up by reacting (O–H* + WCl₅ → O–WCl₄* + HCl), at about 10^4 s⁻¹. Its calculated uptake is within tenfold on the two by r²SCAN+rVV10 and optB88-vdW, but at least tenfold faster on Cu(111) by rev-vdW-DF2. It's over 1 s⁻¹ on both by all 3 methods. Its reaction on SiO₂ has these doubts. Another proposed path, which might be lower, came to nothing in DFT. Its saddle is very loose, or another motion's.", "r²SCAN+rVV10": 0.1, "rev-vdW-DF2": 1.3, "optB88-vdW": 0.1}, {"member": "bare Mo(110)", "note": "By r²SCAN+rVV10, on Mo(110) the precursor binds by 6.1 eV and stays, and is assumed to be taken up at every collision, which is an upper limit, as any barrier on its way in is left out. On SiO₂ the precursor is taken up by reacting (O–H* + WCl₅ → O–WCl₄* + HCl), at about 10^4 s⁻¹. Its calculated uptake is within tenfold on the two by r²SCAN+rVV10 and optB88-vdW, but at least tenfold faster on Mo(110) by rev-vdW-DF2. It's over 1 s⁻¹ on both by all 3 methods. Its reaction on SiO₂ has these doubts. Another proposed path, which might be lower, came to nothing in DFT. Its saddle is very loose, or another motion's.", "r²SCAN+rVV10": 0.1, "rev-vdW-DF2": 1.3, "optB88-vdW": 0.1}, {"member": "bare Ru(0001)", "note": "By r²SCAN+rVV10, on Ru(0001) the precursor binds by 5.3 eV and stays, and is assumed to be taken up at every collision, which is an upper limit, as any barrier on its way in is left out. On SiO₂ the precursor is taken up by reacting (O–H* + WCl₅ → O–WCl₄* + HCl), at about 10^4 s⁻¹. Its calculated uptake is within tenfold on the two by r²SCAN+rVV10 and optB88-vdW, but at least tenfold faster on Ru(0001) by rev-vdW-DF2. It's over 1 s⁻¹ on both by all 3 methods. Its reaction on SiO₂ has these doubts. Another proposed path, which might be lower, came to nothing in DFT. Its saddle is very loose, or another motion's.", "r²SCAN+rVV10": 0.1, "rev-vdW-DF2": 1.3, "optB88-vdW": 0.1}, {"member": "bare TiN(100)", "note": "By r²SCAN+rVV10, on TiN(100) the precursor binds by 5.8 eV and stays, and is assumed to be taken up at every collision, which is an upper limit, as any barrier on its way in is left out. On SiO₂ the precursor is taken up by reacting (O–H* + WCl₅ → O–WCl₄* + HCl), at about 10^4 s⁻¹. Its calculated uptake is within tenfold on the two by r²SCAN+rVV10 and optB88-vdW, but at least tenfold faster on TiN(100) by rev-vdW-DF2. It's over 1 s⁻¹ on both by all 3 methods. Its reaction on SiO₂ has these doubts. Another proposed path, which might be lower, came to nothing in DFT. Its saddle is very loose, or another motion's.", "r²SCAN+rVV10": 0.1, "rev-vdW-DF2": 1.3, "optB88-vdW": 0.1}, {"member": "bare W(110)", "note": "By r²SCAN+rVV10, on W(110) the precursor binds by 6.1 eV and stays, and is assumed to be taken up at every collision, which is an upper limit, as any barrier on its way in is left out. On SiO₂ the precursor is taken up by reacting (O–H* + WCl₅ → O–WCl₄* + HCl), at about 10^4 s⁻¹. Its calculated uptake is within tenfold on the two by r²SCAN+rVV10 and optB88-vdW, but at least tenfold faster on W(110) by rev-vdW-DF2. It's over 1 s⁻¹ on both by all 3 methods. Its binding on W(110) has these doubts. The search for poses also met a reacted state (WCl₅ → WCl₃* + Cl* + Cl*) at about -7.0 eV in r²SCAN+rVV10, below the bound molecule and every product on the surface that is given. No path to it is given, so the molecule may be held more firmly than these values and rates suggest. Its reaction on SiO₂ has these doubts. Another proposed path, which might be lower, came to nothing in DFT. Its saddle is very loose, or another motion's.", "r²SCAN+rVV10": 0.1, "rev-vdW-DF2": 1.3, "optB88-vdW": 0.1}], "agreement": {"margin": 1.0, "all methods": {"on_each_member's_sign": {"agree": 0, "disagree": 0, "too_close_to_tell": 8}, "on_each_pair's_order": {"agree": 0, "disagree": 0, "too_close_to_tell": 28}}, "rev-vdW-DF2 against r²SCAN+rVV10": {"on_each_member's_sign": {"agree": 0, "disagree": 0, "too_close_to_tell": 8}, "on_each_pair's_order": {"agree": 0, "disagree": 0, "too_close_to_tell": 28}, "mean_difference": 0.912, "mean_absolute_difference_as_percent_of_the_mean_size": null, "mean_absolute_difference_in_changes_between_members_as_percent_of_their_mean_size": null}, "optB88-vdW against r²SCAN+rVV10": {"on_each_member's_sign": {"agree": 0, "disagree": 0, "too_close_to_tell": 8}, "on_each_pair's_order": {"agree": 0, "disagree": 0, "too_close_to_tell": 28}, "mean_difference": -0.025, "mean_absolute_difference_as_percent_of_the_mean_size": null, "mean_absolute_difference_in_changes_between_members_as_percent_of_their_mean_size": null}}}, {"quantity": "the precursor's binding energy on the first clean surface less that on the second, in eV, which is negative where the first binds it more strongly", "methods_and_checks": ["Plane-wave PAW DFT, on periodic slabs. Learned potentials quenched any glass and proposed the poses and paths, and r²SCAN+rVV10 refined the lowest, so it gives the structures, bond lengths and charges. The other functionals' energies are single points on those structures, with hybrids only where the slab has a gap. A lower pose or path may exist, and only a few sorts of first reaction were searched. This method's transition states missed our check against measurements: r²SCAN+rVV10 put 18 of 19, mostly of small molecules on silicon and metals, lower against the gas than experiments do, and was off by 0.38 eV on average (76% of their mean size, or 3.7 decades in a rate at 250 °C), and rev-vdW-DF2 by 0.30 eV (59%). A second check judged r²SCAN+rVV10's mean errors by pass marks that we fixed beforehand. Its measurements are mostly of small molecules, and its desorptions mostly of weakly bound ones, near 200 K. The 55 free-energy barriers to desorption from metals were 22% off, mostly too high, which passes, but is no better than guessing one value for all (rev-vdW-DF2 was 30% off, mostly too low, and misses). Without Au and Ag r²SCAN+rVV10's error is 32%, which would miss. The 31 on bare oxides and graphite were 18% off, which passes (rev-vdW-DF2 was 29% off, and misses). The 20 prefactors of desorption were 1.5 decades off, mostly too high, which only just passes, but is no better than guessing one value for all. The 16 free-energy barriers to a first reaction on metals were 26% off, mostly too low, which misses (rev-vdW-DF2 was 26% off, mostly too low, and misses). The 14 free-energy barriers to a layer's decomposition on metals were 51% off, mostly too high, which misses, and is no better than guessing one value for all (rev-vdW-DF2 was 50% off, and misses). The worst was four times too high, in a perfect layer that left its fragments no free site, and 3 more layers gave no value. The 10 chances that a precursor reacts at a collision were 4.2 decades off, too high in 8, which misses, and is no better than guessing one value for all (rev-vdW-DF2 was 4.0 decades off, too high in 8, and misses). About half of those references are our estimates from the dose that saturates a face, whereas the calculation is for its best site. The 12 chances that H₂ or CH₄ reacts at a collision with a metal were 1.6 decades off, too high in 12, which passes (rev-vdW-DF2 was 1.0 decades off, too high in 10, and passes). The 43 full layers' densities were 27% off, which misses. On metals the outcome was right for 42 of 43 molecules that react on heating, and 18 of 27 that leave whole, which misses. Another 5 of its slowest cases hadn't ended. No rate was checked for a precursor of Mo, Ru or Hf, on a native oxide, or for any precursor on a layer. These are calculated steps on ideal slabs, and no forecast of whether or where a film grows, even where the methods agree. A rule that we built on such steps called 22 of 50 published cases of selective deposition rightly (44%), where always saying “no selectivity” gets 25."], "members": [{"member": "Cu₂O(100) with 5.6 bridging OH per nm² (a model of copper's native oxide)", "note": "Its binding on oxidised Cu has these doubts. The face has rearranged under the bound molecule, in that 1 of its Cu–O bonds parted. The binding includes that, and no barrier to it was searched for. In r²SCAN+rVV10 both the bound molecule and the face have gained spin, so an electron has probably moved between them, and the binding includes that.", "r²SCAN+rVV10": -1.16, "rev-vdW-DF2": -0.56, "optB88-vdW": -0.62, "HSE06-D3(BJ)": -0.83}, {"member": "TiN(111), with a full layer of O in the places of the next N, and H on one O in three", "note": "Its binding on oxidised TiN has these doubts. One of the face's protons moved to, or well towards, another atom under the bound molecule. The binding includes that, and no barrier to it was searched for. The bound molecule is an ion, with a Bader charge of -0.6 e and no bond to the face. Its periodic images repel it, so a lone one would bind more strongly. Our oxidised TiN ends in a closed, ordered layer, in which each O is bonded to three Ti, with no terminal OH or open Ti. In r²SCAN+rVV10 at 250 °C, eight inhibitors reacted 3 to 26 decades more slowly on it than on our amorphous TiO₂, so a real, disordered oxide on TiN may be far more reactive.", "r²SCAN+rVV10": -0.43, "rev-vdW-DF2": -0.24, "optB88-vdW": -0.3}, {"member": "bare Co(0001)", "note": "Its binding on Co(0001) has these doubts. The program warned of the electronic state or energy of the bound molecule (changed order).", "r²SCAN+rVV10": -3.0, "rev-vdW-DF2": -2.79, "optB88-vdW": -2.56}, {"member": "bare Cu(111)", "r²SCAN+rVV10": -1.66, "rev-vdW-DF2": -0.94, "optB88-vdW": -0.79}, {"member": "bare Mo(110)", "r²SCAN+rVV10": -4.89, "rev-vdW-DF2": -4.67, "optB88-vdW": -4.42}, {"member": "bare Ru(0001)", "r²SCAN+rVV10": -4.18, "rev-vdW-DF2": -3.75, "optB88-vdW": -3.44}, {"member": "bare TiN(100)", "r²SCAN+rVV10": -4.66, "rev-vdW-DF2": -4.2, "optB88-vdW": -4.19}, {"member": "bare W(110)", "note": "Its binding on W(110) has these doubts. The search for poses also met a reacted state (WCl₅ → WCl₃* + Cl* + Cl*) at about -7.0 eV in r²SCAN+rVV10, below the bound molecule and every product on the surface that is given. No path to it is given, so the molecule may be held more firmly than these values and rates suggest.", "r²SCAN+rVV10": -4.97, "rev-vdW-DF2": -4.67, "optB88-vdW": -4.34}], "agreement": {"margin": 0.05, "all methods": {"on_each_member's_sign": {"agree": 8, "disagree": 0}, "on_each_pair's_order": {"agree": 27, "disagree": 1}}, "rev-vdW-DF2 against r²SCAN+rVV10": {"on_each_member's_sign": {"agree": 8, "disagree": 0}, "on_each_pair's_order": {"agree": 27, "disagree": 0, "too_close_to_tell": 1}, "mean_difference": 0.391, "mean_absolute_difference_as_percent_of_the_mean_size": 12.5, "mean_absolute_difference_in_changes_between_members_as_percent_of_their_mean_size": 10.7}, "optB88-vdW against r²SCAN+rVV10": {"on_each_member's_sign": {"agree": 8, "disagree": 0}, "on_each_pair's_order": {"agree": 27, "disagree": 1}, "mean_difference": 0.536, "mean_absolute_difference_as_percent_of_the_mean_size": 17.2, "mean_absolute_difference_in_changes_between_members_as_percent_of_their_mean_size": 11.9}}}]}